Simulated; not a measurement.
{"step": "TiF* → Ti* + F*", "face": "C54-TiSi₂(111)", "about": "Part of a network of reactions for the thermal atomic layer deposition of TiSi2 on itself. The slab was cut from the crystal at rev-vdW-DF2's lattice (a = 4.805, b = 8.267, c = 8.541 Å), and is 6.9 Å thick, with its lowest 42% of atoms held and Si outermost. In rev-vdW-DF2 it had the lowest surface energy of 26 endings of 9 low-index faces that aren't polar, each in its smallest cell, at chemical potentials midway between those of the film's equilibria with its two neighbouring solids. In rev-vdW-DF2's tests of this slab with Cl, CO and an adatom, a finer k-mesh than the energies' moved an energy of adsorption by up to 0.01 eV (1.1%), a wider cell (where the site was the same) by 0.006 eV (0.5%), and more held layers by 0.04 eV (3.5%), where the percentages are of those energies' mean size. The film is taken to be this form of the crystal, though it may grow in another, or be amorphous.", "method": "Plane-wave PAW DFT in our DFT code. rev-vdW-DF2 made the structures and vibrations, from starts that learned potentials proposed, and r²SCAN+rVV10, optB88-vdW and RPBE are single points on those structures. optB88-vdW is close kin to rev-vdW-DF2, so their agreement shows little, and RPBE has no dispersion, so it binds large fragments too weakly. A star marks what is adsorbed. Each fragment is alone in its cell on a clean face, where a film that grows is crowded and rough. Energies are electronic, with no zero-point energy unless they say so. The slab is Ti24Si48, with its lowest 30 atoms held, in a cell of 1.36 nm² by 22.5 Å, with a dipole correction. Its k-mesh is 2×2 shifted for structures and 3×3 for energies, which are extrapolated from a Gaussian smearing of 0.2 eV. Each energy had a search for lower electronic states. rev-vdW-DF2's also tested for a magnet, and the other methods have spin only where it found one. Wavenumbers are with the slab held still, so by the reduced mass the stretch of a bond to one of its atoms is too low, by up to about half where that atom is much the lighter. Reactants and products are each at their lowest found, and apart, from runs that aren't among those timed here. Atoms count as bonded within 1.22 times the sum of their covalent radii plus 0.1 Å, and hollows of different stacking aren't told apart.", "search": "The learned potential PET-MAD began 18 scans and 40 guesses with the bonds half made, and refined the lowest, which it also tried at 24 other places. Another learned potential climbed from 32 copies of the lowest tops. DFT tried 3 of the lowest paths, and a lower one may exist. Moves between sites and conformers are taken to be faster than the step. One calculator jumped between all these structures, which is the likely cause of any warning on its trajectory's energy.", "known_errors": ["Against 15 barriers of small molecules on Ru, Rh, Ir and NiAl, derived from measurements (three are those of functionals that match molecular beams, one of them RPBE), the mean absolute error was 0.41 eV (46% of the mean size) in rev-vdW-DF2, 0.50 (55%) in r²SCAN+rVV10, 0.35 (39%) in optB88-vdW and 0.16 (18%) in RPBE. On average rev-vdW-DF2 put the 7 from the gas 0.56 eV (77%) too low, the 5 splittings on the surface 0.29 eV (31%) too low and the 3 recombinations 0.28 eV (22%) too high. In rev-vdW-DF2, 29 differences between them of over 0.2 eV (0.87 on average) were 58% off, and 86% had the right sign. So rev-vdW-DF2 missed our pass mark (0.2 eV and 25%, with differences under 50% off and 85% right in sign). RPBE met it. Trends between faces are barely tested. No measured case had a halogen, a precursor or a large ligand, or was on Mo or a silicide.", "In all 26 whole reactions that were checked against tabulated enthalpies (of metal halides, carbonyls and RuO₄), all four methods put the way from the gaseous precursor to the film too far uphill, by a mean 1.6 to 1.9 eV a molecule (47% to 57% of the mean size). Their spread doesn't show this error, and how it's shared among the steps is unknown.", "A random 162 steps were searched again on PET-MAD alone, about three times as hard and from another seed. In rev-vdW-DF2 its top was over 0.1 eV lower (about 14% of a typical barrier) in 24, and that much higher in 11. Only 10 of the lower ones were converged saddles that lead to the products, and those were at most 0.5 eV lower.", "As a test of the program alone, VASP made r²SCAN+rVV10 single points on the same structures for 1099 steps of smaller fragments without spin. Its barriers differed from our DFT code's by a mean 0.004 eV (0.6% of their mean size), and by at most 0.03."], "outcome": "The top is a saddle that was converged on DFT's forces, with a negative curvature along its mode. DFT relaxations from its two sides gave the structures before and after it. Those could stop at 0.05 eV/Å, so either may be a shelf and no true minimum.", "top_above_the_reactants_eV": {"rev-vdW-DF2": 1.03, "r²SCAN+rVV10": 0.99, "optB88-vdW": 1.03, "RPBE": 1.03, "range": "0.04 eV, 4% of their mean size (0.04 eV without RPBE)"}, "reaction_energy_eV": {"rev-vdW-DF2": 1.02, "r²SCAN+rVV10": 0.96, "optB88-vdW": 1.01, "RPBE": 1.0, "range": "0.06 eV, 6% of their mean size (0.06 eV without RPBE)", "signs": "agree"}, "rates": {"about": "By transition-state theory, at kT/h over the highest in free energy of the top and the two sides, with no tunnelling, diffusion or count of equivalent paths. Where two fragments meet, a constant is per site, and is to be multiplied by both coverages. The adsorbate's atoms vibrate harmonically on a rigid slab, with imaginary modes and those under 50 cm⁻¹ raised to that, which understates the entropy of what is loosely bound.", "°C": [200, 300, 400], "forward": {"rev-vdW-DF2_zero_point_change_to_the_top_eV": -0.01, "rev-vdW-DF2_prefactor_over_the_top_at_300_°C_per_s": "1.5e+12", "log10_rate_constant_per_s": {"rev-vdW-DF2": [1.3, 3.2, 4.6], "r²SCAN+rVV10": [1.8, 3.6, 4.9], "optB88-vdW": [1.4, 3.3, 4.6], "RPBE": [1.4, 3.3, 4.6], "range": [0.5, 0.4, 0.3], "range_without_RPBE": [0.5, 0.4, 0.3]}}, "backward": {"rev-vdW-DF2_zero_point_change_to_the_top_eV": -0.01, "rev-vdW-DF2_prefactor_over_the_top_at_300_°C_per_s": "2.5e+12", "log10_rate_constant_per_s": {"rev-vdW-DF2": [12.4, 12.4, 12.4], "r²SCAN+rVV10": [12.3, 12.3, 12.3], "optB88-vdW": [12.4, 12.4, 12.4], "RPBE": [12.2, 12.3, 12.3], "range": [0.2, 0.1, 0.1], "range_without_RPBE": [0.1, 0.1, 0.1]}}}, "in_rev-vdW-DF2": {"apart": {"TiF*": "Ti to 4 Si and 2 Ti", "Ti*": "Ti to 4 Si and 2 Ti", "F*": "F to 1 Si"}, "along_the_path": {"before": {"eV_against_the_top_on_the_structures_mesh": -1.02, "parting_Ti1–F2_Å": 1.79, "bonded": "Ti to 4 Si and 2 Ti"}, "top": {"eV_against_the_top_on_the_structures_mesh": 0.0, "parting_Ti1–F2_Å": 2.64, "bonded": "Ti to 4 Si and 2 Ti; F to 1 Si"}, "after": {"eV_against_the_top_on_the_structures_mesh": -0.17, "parting_Ti1–F2_Å": 3.63, "bonded": "Ti to 4 Si and 2 Ti; F to 1 Si"}}, "at_the_top": {"bonds_to_the_slab_Å": {"Ti1–Si(s)": [2.56, 2.58, 2.64, 2.65], "Ti1–Ti(s)": [2.59, 3.18], "F2–Si(s)": [1.71]}, "bader_charge_e": 0.14, "bader_charges_e": {"Ti1": 1.02, "F2": -0.88}, "work_function_eV": {"clean": 4.68, "with_it": 4.6}, "d_band_centre_of_the_bonded_atoms_when_clean_eV": 1.08, "moment_of_the_cell_μB": 0.56, "largest_move_of_a_slab_atom_Å": 0.28, "wavenumbers_cm-1": "104i 129 173 192 208 485", "structure_Å": "Ti1 0.00 0.00 0.62; F2 1.04 -2.06 1.91; Ti(s) -0.24 0.17 -1.95; Ti(s) 2.67 -0.59 -1.00; Si(s) -1.12 -2.05 -0.59; Si(s) 1.56 1.70 -0.50; Si(s) 1.17 -2.34 0.23; Si(s) -1.98 1.56 0.08"}}, "run_times": ["a search for a fragment's poses with the learned potential PET-MAD (74 atoms): 186 s on 16 vCPUs (AMD EPYC).", "a search for a step's saddles with the learned potential PET-MAD (74 atoms): 1,406 s on 16 vCPUs (AMD EPYC).", "rev-vdW-DF2 search for a saddle and its ends in our DFT code, with the learned potential PET-MAD choosing the steps, 2 runs (74 atoms): 724 to 810 s each on 16 vCPUs (AMD EPYC).", "rev-vdW-DF2 relaxation of a slab in our DFT code (72 atoms): 25 s on 16 vCPUs (AMD EPYC).", "rev-vdW-DF2 single point on a slab in our DFT code, with a search for lower electronic states, 3 runs (72 to 74 atoms): 15 to 285 s each on 16 vCPUs (AMD EPYC).", "r²SCAN+rVV10 single point on a slab in our DFT code, with a search for lower electronic states, 2 runs (72 to 74 atoms): 68 to 295 s each on 16 vCPUs (AMD EPYC).", "optB88-vdW single point on a slab in our DFT code, with a search for lower electronic states, 2 runs (72 to 74 atoms): 23 to 181 s each on 16 vCPUs (AMD EPYC).", "RPBE single point on a slab in our DFT code, with a search for lower electronic states, 2 runs (72 to 74 atoms): 31 to 147 s each on 16 vCPUs (AMD EPYC).", "searches for saddles and their ends with a learned potential, and not DFT (74 atoms): 32 s on one shared H100.", "rev-vdW-DF2 force constants of an adsorbate by finite differences in our DFT code (74 atoms): 288 s on 16 vCPUs (AMD EPYC)."]}